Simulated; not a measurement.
{"formula": "CsCuNpTe3", "space_group": "Cmcm", "property": "band gap", "method": {"name": "HSE06, without phonons or spin–orbit coupling", "program": "dft", "known_error": "We have no test on such magnets, and in our tests on four magnetic dioxides of actinides HSE06 missed the measured gap by 0.3 eV on average."}, "notes": ["Whether the gap is direct is judged in the zone of the magnetic cell, which is twice as large as the crystal's primitive cell and folds its bands.", "Spin–orbit coupling, which is left out, splits a partly filled f shell, and may change this gap markedly.", "The remaining notes are on the crystal's structure and ground state.", "A partly filled 5f shell has several states in r²SCAN, and a calculation can end in one that is up to 0.1 eV per atom above the lowest, with another gap and another ranking of the magnetic orders.", "The ground state's moments on neptunium are the spins alone, without the orbital moments that spin–orbit coupling brings. The real moments on neptunium, and their order, may be quite different, or they may vanish.", "r²SCAN+rVV10 can choose the wrong magnetic order, or give one to a crystal that really has none."], "caution": "The crystal's structure or ground state is in some doubt; see the notes after the results.", "structure": {"cell": {"a": 4.357, "b": 16.632, "c": 11.431}, "sites": [["Cs", "4c", 0, 0.2578, 0.25], ["Cu", "4c", 0, 0.5351, 0.25], ["Np", "4a", 0, 0, 0], ["Te", "4c", 0, 0.9434, 0.25], ["Te", "8f", 0, 0.3776, 0.56]], "relaxed_in": "r²SCAN+rVV10", "starting_structure": "a calculated one from the Open Quantum Materials Database"}, "values": {"band_gap_eV": 1.36, "gap_type": "indirect", "least_direct_gap_eV": 1.47, "band_gap_with_spin_orbit_eV": null}, "ground_state": {"method": "r²SCAN+rVV10", "program": "dft", "energy_above_hull_meV_per_atom": 0, "band_gap_eV": 0.73, "band_gap_with_spin_orbit_eV": 0.69, "magnetic_order": "antiferromagnetic"}, "notes_on_the_results": {"notes": ["HSE06 with spin–orbit coupling isn't set up here for magnets. The change that the coupling makes in r²SCAN+rVV10 would leave a gap of 1.32 eV, but what it does to this partly filled shell there needn't hold in HSE06.", "The remaining notes are on the crystal's structure and ground state.", "The ground state's band edges weren't searched for again with spin–orbit coupling, so its gap with that may be too wide."]}, "run_times": {"this_property": ["HSE06 single point with band energies, 2 runs (24 atoms, 8 k-points, bands at 8 k-points, spin-polarised): 16 to 55 min each on 32 vCPUs.", "PBEsol+U single point (24 atoms, 4 k-points, spin-polarised): 14 min on 4 vCPUs (Intel Xeon).", "PBEsol+U single point (24 atoms, 4 k-points, spin-polarised): 85 s on 16 vCPUs (AMD EPYC).", "PBEsol+U search for the lowest filling of the orbitals (24 atoms, 4 k-points, spin-polarised, light settings): 17 min on 4 vCPUs (Intel Xeon).", "Together these used 40 vCPU-hours."]}}